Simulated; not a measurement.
{"formula": "LaNi5In7", "space_group": "Imm2", "property": "optical response and colour of a metal", "method": {"name": "r²SCAN", "program": "dft", "known_error": "In our tests on 21 metals, its reflectance near 633 nm missed the measured one by 4 percentage points in the median, but by 19 to 28 in copper, TiN and AuAl₂, and in an earlier test by 38 in VN."}, "notes": ["The spectrum is that of independent particles, without local fields or spin–orbit coupling. The free electrons' damping isn't calculated, but taken as 0.1 eV. The transitions between bands are smeared by 0.1 eV, and their lifetimes, which would smooth peaks and dips, are left out.", "A reflectance is a flat surface's at normal incidence, and the colour is that of its mirror reflection in daylight. They and ε are means over polarisations. The film is free-standing and has that mean ε, and the sunlight is AM1.5G. The sphere is far smaller than the wavelength, and a value for a range is a mean over photon energy. The dip is the lowest clear local minimum from 390 to 750 nm, and its place is only rough.", "r²SCAN misplaces the f levels of La, so the transitions from or to them are unreliable.", "The lowest plasmon is taken as the first energy at which ε₁ rises through zero with an ε₂ under 2, or under 5 if that zero is sharp. The strongest peak of energy loss can lie far higher. Over 8 eV ε₁ often grazes zero, so the plasmon can be many eV wide, and another zero could have counted. Its energy hasn't been tested against measurement."], "structure": {"cell": {"a": 5.401, "b": 9.339, "c": 9.27}, "sites": [["La", "2a", 0, 0, 0], ["Ni", "2b", 0, 0.5, 0.2731], ["Ni", "8e", 0.2429, 0.2523, 0.7538], ["In", "2a", 0, 0, 0.3483], ["In", "2a", 0, 0, 0.6697], ["In", "2b", 0, 0.5, 0.7351], ["In", "4d", 0, 0.2991, 0.4875], ["In", "4d", 0, 0.3417, 0.0265]], "relaxed_in": "r²SCAN", "starting_structure": "a calculated one from the Alexandria database"}, "values": {"unscreened_plasma_energy_of_free_electrons_eV": 2.68, "least_unscreened_plasma_energy_over_polarisations_eV": 2.31, "polarisation_of_plasmon_and_onset": "along c", "lowest_plasmon_eV": 12.67, "interband_onset_eV": null, "reflectance_percent": {"450 nm": 51, "550 nm": 50, "633 nm": 51, "650 nm": 52}, "permittivity_at_633_nm": {"ε1": 1.6, "ε2": 18}, "dip_in_reflectance": {"wavelength_nm": 600, "reflectance_percent": 50}, "interband_ε2": {"0.5 eV": 84, "0.75 eV": 54, "1 eV": 40, "1.25 eV": 28, "1.5 eV": 23, "2 eV": 18, "3 eV": 18, "5 eV": 9.2}, "colour_CIELAB": {"L*": 76, "a*": 1, "b*": 0, "C*": 1}, "sunlight_absorbed_by_an_opaque_piece_percent": 42, "daylight_through_a_10_nm_film_percent": 24, "width_of_hyperbolic_range_eV": 0.0, "absorption_of_a_small_sphere_in_water_um2_per_um3": {"400 to 700 nm": 13, "700 to 1350 nm": 5.5}, "mean_interband_ε2_from_800_to_2500_nm": 42}, "ground_state": {"method": "r²SCAN", "program": "dft", "energy_above_hull_meV_per_atom": 109, "magnetic_order": "none"}, "notes_on_the_results": {"notes": ["The free electrons' plasma energy is 2.68 eV (2.3 along a, 2.4 along b and 3.2 along c). The plasmon is given for light polarised along c, where the crystal conducts best. That polarisation's ε₁ first rises through zero at 2.42 eV, but with an ε₂ of 17 that is too damped to count as a plasmon. The lowest zero that is sharp, or has little loss, is the plasmon at 12.67 eV.", "For light polarised along c, the ε₂ of the transitions between bands is already over 1 at 0.3 eV, the lowest energy that is looked at, so no onset is given. A clear window, in which it stays under 1 just above the plasmon, is looked for only where the plasmon lies under 5 eV.", "At 633 nm, by axis, ε is 6.7 + 18i along a, 1.2 + 16i along b and −3.0 + 20i along c. Depending on the polarisation, it reflects 47% along a, 49% along b and 57% along c, a contrast of 9 points by the unrounded values.", "The absorption of a small sphere of it in water has no strong, clear peak between 0.5 and 5 eV, but rises to 56 μm² per μm³ by 5 eV. The sphere's plasmon needs ε₁ near −3.5 and a small ε₂.", "From 1.37 eV to 2.41 eV, ε₁ is negative for one polarisation and positive for another, and that is the widest of several such stretches. But to count as hyperbolic it has to be larger in size than ε₂ in both, and no such range is 0.05 eV wide. Within that stretch it comes nearest at 1.73 eV, where ε is 4.3 + 20i along a, 1.1 + 19i along b and −5.1 + 24i along c."]}, "run_times": {"this_property": ["r²SCAN single point with independent-particle optics (13 atoms, 256 k-points, 128-point k-mesh for the optics, 203 bands, k·p interpolation between the k-points): 4.2 min on 4 vCPUs (Intel Xeon)."]}}